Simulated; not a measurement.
{"formula": "CaNiGa4", "space_group": "Cmcm", "property": "optical response and colour of a metal", "method": {"name": "r²SCAN", "program": "dft", "known_error": "In our tests on 21 metals, its reflectance near 633 nm missed the measured one by 4 percentage points in the median, but by 19 to 28 in copper, TiN and AuAl₂, and in an earlier test by 38 in VN."}, "notes": ["The spectrum is that of independent particles, without local fields or spin–orbit coupling. The free electrons' damping isn't calculated, but taken as 0.1 eV. The transitions between bands are smeared by 0.1 eV, and their lifetimes, which would smooth peaks and dips, are left out.", "A reflectance is a flat surface's at normal incidence, and the colour is that of its mirror reflection in daylight. They and ε are means over polarisations. The film is free-standing and has that mean ε, and the sunlight is AM1.5G. The sphere is far smaller than the wavelength, and a value for a range is a mean over photon energy.", "The lowest plasmon is taken as the first energy at which ε₁ rises through zero with an ε₂ under 2, or under 5 if that zero is sharp. The strongest peak of energy loss can lie far higher. Over 8 eV ε₁ often grazes zero, so the plasmon can be many eV wide, and another zero could have counted. Its energy hasn't been tested against measurement."], "values": {"unscreened_plasma_energy_of_free_electrons_eV": 5.52, "least_unscreened_plasma_energy_over_polarisations_eV": 4.29, "polarisation_of_plasmon_and_onset": "along a", "lowest_plasmon_eV": 14.03, "interband_onset_eV": null, "reflectance_percent": {"450 nm": 61, "550 nm": 66, "633 nm": 68, "650 nm": 68}, "permittivity_at_633_nm": {"ε1": -13, "ε2": 27}, "interband_ε2": {"0.5 eV": 84, "0.75 eV": 56, "1 eV": 39, "1.25 eV": 36, "1.5 eV": 31, "2 eV": 25, "3 eV": 14, "5 eV": 5.6}, "plasmonic_quality_−ε1/ε2_at_633_nm": 0.49, "colour_CIELAB": {"L*": 85, "a*": 0, "b*": 4, "C*": 4}, "sunlight_absorbed_by_an_opaque_piece_percent": 31, "daylight_through_a_10_nm_film_percent": 19, "width_of_hyperbolic_range_eV": 0.0, "absorption_of_a_small_sphere_in_water_um2_per_um3": {"400 to 700 nm": 14, "700 to 1350 nm": 3.7}, "mean_interband_ε2_from_800_to_2500_nm": 46}, "structure": {"cell": {"a": 4.073, "b": 15.355, "c": 6.578}, "sites": [["Ca", "4c", 0, 0.3785, 0.25], ["Ni", "4c", 0, 0.7234, 0.25], ["Ga", "4a", 0, 0, 0], ["Ga", "4c", 0, 0.5716, 0.25], ["Ga", "8f", 0, 0.1876, 0.0526]], "relaxed_in": "r²SCAN", "starting_structure": "a calculated one from the Open Quantum Materials Database"}, "ground_state": {"method": "r²SCAN", "program": "dft", "energy_above_hull_meV_per_atom": 42, "magnetic_order": "none"}, "notes_on_the_results": {"notes": ["The free electrons' plasma energy is 5.52 eV (6.6 along a, 4.3 along b and 5.4 along c). The plasmon is given for light polarised along a, where the crystal conducts best. With the transitions between bands, the lowest plasmon lies at 14.03 eV, where that polarisation's ε₁ rises through zero and ε₂, with the free electrons' part, is 0.34.", "For light polarised along a, the ε₂ of the transitions between bands is already over 1 at 0.3 eV, the lowest energy that is looked at, so no onset is given. A clear window, in which it stays under 1 just above the plasmon, is looked for only where the plasmon lies under 5 eV.", "At 633 nm, depending on the polarisation, it reflects 66% along a, 68% along b and 72% along c, a contrast of 6 points.", "The absorption of a small sphere of it in water has no strong, clear peak between 0.5 and 5 eV, but rises to 91 μm² per μm³ by 5 eV. The sphere's plasmon needs ε₁ near −3.5 and a small ε₂.", "From 1.46 eV to 1.52 eV, ε₁ is negative for one polarisation and positive for another. But to count as hyperbolic it has to be larger in size than ε₂ in both, and no such range is 0.05 eV wide. Within that stretch it comes nearest at 1.48 eV, where ε is −22 + 25i along a, 0.25 + 37i along b and −14 + 35i along c."]}, "run_times": {"this_property": ["r²SCAN single point with independent-particle optics (12 atoms, 360 k-points, 180-point k-mesh for the optics, 163 bands, k·p interpolation between the k-points): 2.5 min on 4 vCPUs (AMD EPYC)."]}}